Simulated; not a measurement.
{"formula": "Mg7InSn2", "space_group": "I4/mmm", "property": "plasma frequency and Fermi velocity", "method": {"name": "r²SCAN", "program": "The DFT code and BoltzTraP2 26.3.1", "known_error": "In our tests on 28 metals, its plasma frequencies missed the measured ones by 13% in the median and were mostly too high, most of all in the magnets Fe and FeSn, at 1.7 and 2.6 times the measured."}, "notes": ["BoltzTraP2 interpolated the bands from 212 irreducible k-points. The sums over the Fermi surface are at 300 K, without spin–orbit coupling. The plasma frequency is Drude's, unscreened. All electrons are taken to have one mean free path λ, which isn't calculated. Correlations that make electrons heavier are left out."], "values": {"plasma_frequency_eV": 3.42, "rms_fermi_velocity_1e5_m_per_s": 7.74, "resistivity_times_mean_free_path_1e-16_ohm_m2": 34.2, "lowest_plasma_frequency_eV": 2.31, "highest_plasma_frequency_eV": 3.85, "resistivity_times_mean_free_path_along_best_axis_1e-16_ohm_m2": 27.5, "resistivity_times_mean_free_path_along_worst_axis_1e-16_ohm_m2": 67.5}, "structure": {"cell": {"a": 4.804, "c": 21.112}, "sites": [["Mg", "2a", 0, 0, 0], ["Mg", "4d", 0, 0.5, 0.25], ["Mg", "8g", 0, 0.5, 0.0891], ["In", "2b", 0, 0, 0.5], ["Sn", "4e", 0, 0, 0.17]], "relaxed_in": "r²SCAN", "starting_structure": "a calculated one from the Alexandria database"}, "ground_state": {"method": "r²SCAN", "program": "dft", "energy_above_hull_meV_per_atom": 48, "magnetic_order": "none"}, "notes_on_the_results": {"notes": ["The plasma frequency is 3.85 eV in the ab plane and 2.31 along c, with a root mean square of 3.42. On their own k-mesh, these sums have 0.18 states per eV and atom at the Fermi level.", "The resistivity times λ is 27.5 × 10⁻¹⁶ Ω m² in the ab plane and 67.5 along c, with a harmonic mean of 34.2."]}, "run_times": {"this_property": ["r²SCAN single point with band energies (10 atoms, 243 k-points, bands at 46 k-points): 14 s on 4 vCPUs (AMD EPYC).", "r²SCAN single point with band energies, 4 runs (10 atoms, 243 k-points): from 9 s (bands at 108 k-points) to 14 s (bands at 320 k-points) on 16 vCPUs (AMD EPYC), summing to 43 s.", "BoltzTraP2, band interpolation and Boltzmann transport, 3 runs (10 atoms, 7 bands): from 9 s (46 irreducible k-points) to 9 s (212 irreducible k-points) on 4 vCPUs (AMD EPYC), summing to 27 s.", "Together these used 14 vCPU-minutes."]}}